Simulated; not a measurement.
{"formula": "EuMnOTe2", "space_group": "C2/m", "property": "magnetic ordering temperature, exchange couplings and magnons", "method": {"name": "r²SCAN+U (U = 5.4 eV on Eu) linear response, with a classical Monte Carlo", "program": "The DFT code and UppASD 6.0.2"}, "notes": ["The spins are turned slightly, with all the electrons free to relax, and the energy is mapped on E = −Σ J e·e over pairs of unit vectors, so a positive J favours parallel spins.", "The Curie–Weiss temperature is much rougher than an ordering temperature, and can have the wrong sign where couplings compete.", "A coupling's neighbours are the number of such pairs that an atom of its first site has, on average.", "An element's sites are numbered as they come in the structure.", "The values leave out spin–orbit coupling.", "The remaining notes are on the crystal's structure and ground state.", "r²SCAN puts Eu's filled 4f levels too high, which narrows the gap of a compound of divalent Eu or closes it, and its volume can be 5% too small.", "r²SCAN can give a metal moments that are too large, or that the real one lacks, and can choose the wrong order."], "caution": "Some of these results are doubtful; see the notes after them.", "values": {"curie_temperature_K": 302, "mean_field_temperature_K": 374, "curie_weiss_temperature_K": 174, "model_keeps_the_order": true, "magnon_bandwidth_meV": 94, "mean_spins_with_what_they_induce_μB": {"Eu": 6.81, "Mn1": 3.31, "Mn2": 3.45}, "chief_couplings": [{"pair": "Eu–Mn2", "distance_Å": 3.64, "neighbours": 1, "J_meV": 1.8}, {"pair": "Eu–Mn2", "distance_Å": 3.66, "neighbours": 2, "J_meV": 1.6}, {"pair": "Eu–Mn2", "distance_Å": 5.44, "neighbours": 2, "J_meV": 2.0}, {"pair": "Eu–Eu", "distance_Å": 3.64, "neighbours": 2, "J_meV": 1.6}, {"pair": "Eu–Eu", "distance_Å": 4.04, "neighbours": 2, "J_meV": 0.15}, {"pair": "Eu–Mn1", "distance_Å": 4.04, "neighbours": 1, "J_meV": 0.31}, {"pair": "Eu–Mn1", "distance_Å": 5.11, "neighbours": 2, "J_meV": 3.2}, {"pair": "Mn1–Mn1", "distance_Å": 4.04, "neighbours": 2, "J_meV": 13.2}, {"pair": "Mn1–Mn1", "distance_Å": 8.09, "neighbours": 2, "J_meV": -4.7}, {"pair": "Mn2–Mn2", "distance_Å": 4.04, "neighbours": 2, "J_meV": 19.7}, {"pair": "Mn1–Mn2", "distance_Å": 5.05, "neighbours": 4, "J_meV": 7.4}]}, "structure": {"cell": {"a": 11.996, "b": 4.043, "c": 9.266, "beta": 91.83}, "sites": [["Eu", "4i", 0.2186, 0, 0.3403], ["Mn", "2a", 0, 0, 0], ["Mn", "2d", 0, 0.5, 0.5], ["O", "4i", 0.3445, 0, 0.5475], ["Te", "4i", 0.0553, 0, 0.707], ["Te", "4i", 0.3543, 0, 0.9569]], "relaxed_in": "r²SCAN", "starting_structure": "a guess, made by putting other elements into another crystal's structure, and relaxing or resizing it with learned potentials"}, "ground_state": {"method": "r²SCAN", "program": "dft", "energy_above_hull_meV_per_atom": 11, "magnetic_order": "ferromagnetic"}, "notes_on_the_results": {"notes": ["Europium's couplings are weak, so they can be sensitive to the PAW data, to the U, and to the orbitals on which that acts, which here are orthogonalised pseudo-atomic ones.", "In this calculation it is a metal. The moments on Te1 (0.17 μB) and Te2 (0.21 μB) count as induced, and not as spins. Induced moments are by Hirshfeld's partitioning.", "All of one atom's couplings add up to: Eu +34.7, Mn1 +115, Mn2 +117 meV. The model fades them out between 12 and 24 Å, and each sum is of the faded ones, though the chief couplings are given whole. Couplings that aren't listed change these sums markedly.", "In the model this order is stable against every small turn, so no spiral, canting or other order lies lower.", "The magnons are from linear spin-wave theory without anisotropy, and the stiffness D of ħω = Dq² is 184 meV Å², the geometric mean of three principal values that run from 110 to 270. That is an exchange stiffness A of 6.7 pJ/m. But the long waves depend too much on distant couplings for that to be given as a value. The higher magnons would be broadened by the electrons' spin flips.", "The response is on a k-mesh of 480 points, with a smearing of 0.1 eV.", "A metal's distant couplings converge slowly. In our test on 142 metals of up to 16 atoms, by the force theorem, a k-mesh 1.5 times as fine, with the couplings faded out by 36 Å, changed the mean-field temperature by a median 1%. It changed those stiffnesses and magnon speeds that we would give as values by a median 3%, and one in ten by over 14%, and it reversed the order's stability against small turns in 9 of the metals.", "The remaining notes are on the crystal's structure and ground state.", "Spin–orbit coupling takes the ground state's density of states at the Fermi level from 0.87 to 1.09 per eV per atom. So large a change may come from a sharp peak, and is then unreliable."]}, "run_times": {"this_property": ["r²SCAN+U single point (10 atoms, 80 k-points, spin-polarised, light settings): 54 s on 4 vCPUs (Intel Xeon).", "r²SCAN+U single point with exchange couplings (10 atoms, 480 k-points, spin-polarised): 9.5 min on 16 vCPUs (Intel Xeon).", "UppASD, classical Heisenberg Monte Carlo temperature scan with the model's ground state and spin waves (4 spins and 2,065 couplings per cell, supercells of some thousands of spins): 8.3 min on 2 vCPUs (AMD EPYC).", "Together these used 2.9 vCPU-hours."]}}